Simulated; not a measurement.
{"subject": "Diffusion of one Os adatom on Ag(110)", "series": ["Adatoms on Ag(110), in which the adatom changes", "Os adatoms on metals' fcc (110) faces, in which the substrate's metal changes"], "substrate": "The cell has Ag₈₄ and one adatom, in 11.53 × 12.23 Å at 90°, and is 24.1 Å high. It was cut from the fcc crystal (a = 4.077 Å in r²SCAN+rVV10), with close-packed rows along x, and its lowest 36 atoms are held. The clean slab was relaxed in each semilocal method, also from one random shake, which found nothing lower by over 0.02 eV. No other reconstruction was tried, whatever the real face does.", "method": {"r²SCAN+rVV10": "Plane-wave PAW in the DFT code, with a cutoff of 570 eV (the middle of a smooth one), 3 × 3 k-points centred on Γ, Gaussian smearing of 0.15 eV extrapolated to zero, and a dipole correction. Spin is collinear, with a free moment. Each site and saddle is converged to 0.03 eV/Å on DFT's own forces, and each saddle's DFT curvature along its path is negative or nearly zero, unless a doubt says otherwise. Forces had an SCF tolerance of 1e-6 eV an atom, which is looser than the default. Each energy had the default, and the program's search for lower electronic states.", "PBEsol": "Converged in the same way at its own lattice constant (-0.6%), with a cutoff of 420 eV. Its points began at r²SCAN+rVV10's, and it had no search of its own for other sites or paths.", "RPBE": "Converged in the same way at its own lattice constant (+3.3%), with a cutoff of 420 eV. Its points began at r²SCAN+rVV10's, and it had no search of its own for other sites or paths.", "search": "The learned potential PET-MAD-S v1.6.0 and then PET-OMat-S v1.0.0, corrected to this case's 18 r²SCAN+rVV10 points, proposed the structures. From 7 unlike places it found 1 site and traced 3 paths between sites, and 2 exchanges with one surface atom, of which DFT followed the lowest if it came within about 0.6 eV of the hops. Every energy here is DFT's, but which sites a saddle joins, and the stability of each point in other directions, rest on that corrected potential.", "left_out": "The energies have no zero-point or thermal part, and no spin–orbit coupling. The cell is neutral, and the surface has no defects but those named."}, "known_errors": ["Against 87 measured barriers on flat faces, mostly of metals, r²SCAN+rVV10's median error is 26% (0.08 eV), more often too high than too low, which misses our mark of 20%. Between cases that share an adatom or a substrate and differ by over 0.1 eV, it has the right order in 169 of 186 pairs, with a mean error of 47% of the mean difference. The measurements have errors too, and those of different laboratories sometimes differ severalfold. On the 67 that all three have, the median errors are 25% in r²SCAN+rVV10, 26% in PBEsol and 19% in RPBE.", "Against 26 measured adsorption energies of metal atoms, nearly all on metals, r²SCAN+rVV10's median error is 26% (0.53 eV; always guessing the measured median gives 15%), and it binds too strongly in 21. That misses our mark of 10%.", "A harder search from other starts, begun on another potential, was made for 24 random cases of this sort. It changed none of 31 barriers by over 0.03 eV, and 2 more had a value in only one of the searches. Rearranged structures are only met by chance, and it met one over 0.1 eV below the usual search's lowest in 1 of those cases. In one its lowest site was 1.6 eV (20%) higher.", "In 15 random cases on flat metals, two more layers with a finer k-mesh and more vacuum changed barriers by a mean of 0.01 eV (2% of their mean size) and at most 0.03 eV, and adsorption energies by a mean of 0.04 eV (1% or less of their mean size) and at most 0.14 eV. In 1 case the larger cell gave no barrier. In one more the two cells' lowest sites were unlike structures, 2.8 eV apart.", "In 11 random cases on flat metals, a wider cell changed barriers by a mean of 0.01 eV (3% of their mean size) and at most 0.07 eV, and adsorption energies by a mean of 0.04 eV (1% of their mean size) and at most 0.11 eV. In one more the two cells' lowest sites were unlike structures, 1.1 eV apart."], "meanings": "An adsorption energy is from the clean slab and the free atom, and is negative where the atom binds. A barrier for hopping is the highest saddle on the lowest route that was found from the adatom's lowest site to a copy of it, less that site's energy. A structure counts as rearranged, and not as a site, if an atom of the slab has left its place, or if the adatom lies over 2 Å below where it would touch the slab from above (by covalent radii). In an exchange the adatom takes a surface atom's place, and that atom becomes the adatom. Its barrier also counts from the lowest site.", "doubts": ["Some of these results are doubtful; see the notes after them."], "energies_eV": {"barrier for hopping, in any other direction": {"r²SCAN+rVV10": 1.819, "PBEsol": 2.084, "RPBE": 1.52}, "barrier for exchange with a surface atom": {"r²SCAN+rVV10": 0.331, "PBEsol": 0.265, "RPBE": 0.221}, "adsorption energy": {"r²SCAN+rVV10": -4.006, "PBEsol": -4.523, "RPBE": -3.069}, "adsorption energy in the rearranged structure": {"r²SCAN+rVV10": -4.402}}, "not_found": ["The barrier for hopping in the easiest direction isn't given in r²SCAN+rVV10, PBEsol and RPBE, as r²SCAN+rVV10's lowest route shares its saddle with a downhill exchange, so the atom may be trapped on the way. That route's top lies 0.33, 0.27 and 0.22 eV above the site."], "agreement_between_methods": ["The adsorption energy spans 1.454 eV among these 3 methods, or 38% of their mean size.", "They agree on the sign of each energy that more than one of them gives."], "rates_per_second": {"about": "At 25, 100, 250 and 400 °C, for crossing one copy of that saddle from the site that its barrier counts from, by transition-state theory with no tunnelling or recrossing. Every method takes r²SCAN+rVV10's prefactors, which treat the adatom alone, on a held slab, as a quantum harmonic oscillator. The prefactors haven't been checked against measurements, and an error of 0.1 eV in a barrier changes a rate 49-fold at 25 °C and 5.6-fold at 400 °C.", "hopping, in any other direction": {"prefactor": "3.4e12, 3.4e12, 3.4e12, 3.4e12 (from vibrations of 2.1, 3.1 and 3.3 THz at the site, and 2.1 and 3.0 THz across the saddle)", "r²SCAN+rVV10": "6.1e-19, 9.2e-13, 1.0e-5, 8.1e-2", "PBEsol": "2.0e-23, 2.4e-16, 2.8e-8, 8.4e-4", "RPBE": "6.9e-14, 1.0e-8, 7.7e-3, 1.4e1", "fastest_over_slowest": "3.4e9, 4.1e7, 2.7e5, 1.7e4"}, "exchange with a surface atom": {"prefactor": "3.4e12, 3.4e12, 3.4e12, 3.4e12 (assumed to be that for hopping in any other direction, so these rates may be tenfold off or more)", "r²SCAN+rVV10": "8.7e6, 1.2e8, 2.2e9, 1.1e10", "PBEsol": "1.1e8, 9.0e8, 9.5e9, 3.5e10", "RPBE": "6.3e8, 3.5e9, 2.5e10, 7.5e10", "fastest_over_slowest": "72, 31, 11, 6.7"}}, "routes_in_r²SCAN+rVV10": {"barrier for hopping, in any other direction": "The route runs across the close-packed rows. On the corrected potential the route has 1 move, of 4.1 Å, and advances by (0.0, -4.1) Å.", "barrier for exchange with a surface atom": "On the corrected potential the Ag atom that is pushed out ends 4.9 Å from where the adatom was, across the close-packed rows."}, "sites_and_saddles_in_r²SCAN+rVV10": {"lowest site": {"place": "a hollow of the trough", "nearest_neighbours_A": "1 Ag at 2.63, 4 Ag at 2.74", "height_over_the_clean_slab's_outermost_atom_A": 1.11, "most_displaced_atom_of_the_slab": "Ag, by 0.20 Å", "adatom's_Bader_charge_e": -0.07, "adatom's_Hirshfeld_moment_muB": 2.69, "cell's_moment_muB": 2.7, "change_in_the_work_function_eV": 0.06, "atoms_around_the_adatom_A": "Os 0.00 0.00 0.00; Ag 0.00 0.00 -2.63; Ag 1.46 -2.07 -1.05; Ag -1.46 -2.06 -1.05; Ag 1.46 2.07 -1.05; Ag -1.46 2.06 -1.05; Ag 2.88 0.00 -2.41; Ag -2.88 0.00 -2.41"}, "saddle of the hop in the easiest direction, whose barrier isn't given": {"energy_over_the_lowest_site_eV": 0.331, "nearest_neighbours_A": "1 Ag at 2.62, 1 Ag at 2.67, 1 Ag at 2.72, 2 Ag at 2.80", "height_over_the_clean_slab's_outermost_atom_A": 0.81, "most_displaced_atom_of_the_slab": "Ag, by 1.08 Å, with its neighbours 1 Os at 2.67, 1 Ag at 2.71, 1 Ag at 2.73, 1 Ag at 2.90, 1 Ag at 2.99, 1 Ag at 3.09 Å", "adatom's_Bader_charge_e": -0.09, "adatom's_Hirshfeld_moment_muB": 2.54, "cell's_moment_muB": 2.57, "change_in_the_work_function_eV": 0.07, "adatom's_rough_share_of_the_motion_along_the_path": 0.49, "atoms_around_the_adatom_A": "Os 0.00 0.00 0.00; Ag -0.97 0.42 -2.40; Ag 0.58 -2.59 -0.26; Ag 0.56 2.55 -0.74; Ag 1.90 0.36 -2.03; Ag -2.19 -1.57 -0.75; Ag -2.27 2.29 -0.76; Ag 3.30 -1.70 -0.76; Ag 0.52 -1.67 -3.58"}, "saddle of the hop in another direction": {"energy_over_the_lowest_site_eV": 1.819, "place": "a short bridge, on a row", "nearest_neighbours_A": "2 Ag at 2.63", "height_over_the_clean_slab's_outermost_atom_A": 2.16, "most_displaced_atom_of_the_slab": "Ag, by 0.09 Å", "adatom's_Bader_charge_e": -0.07, "adatom's_Hirshfeld_moment_muB": 3.28, "cell's_moment_muB": 3.41, "change_in_the_work_function_eV": 0.07, "adatom's_rough_share_of_the_motion_along_the_path": 0.95, "atoms_around_the_adatom_A": "Os 0.00 0.00 0.00; Ag -1.53 0.00 -2.15; Ag 1.53 0.00 -2.15; Ag 0.00 -2.02 -3.48; Ag 0.00 2.03 -3.48; Ag 1.44 -4.06 -2.15; Ag -1.44 -4.06 -2.15; Ag -1.44 4.07 -2.15; Ag 1.44 4.07 -2.15; Ag -4.35 0.00 -2.16; Ag 4.35 0.00 -2.16"}, "end of the exchange": {"nearest_neighbours_A": "1 Ag at 2.71, 1 Ag at 2.72, 1 Ag at 2.74, 1 Ag at 2.76, 2 Ag at 2.78, 1 Ag at 2.83, 1 Ag at 2.85", "height_over_the_clean_slab's_outermost_atom_A": -0.19, "most_displaced_atom_of_the_slab": "Ag, by 2.67 Å, with its neighbours 1 Os at 2.72, 1 Ag at 2.73, 1 Ag at 2.79, 1 Ag at 2.81, 1 Ag at 2.88 Å", "place": "in the place of the atom that it pushed out", "adatom's_Bader_charge_e": -0.11, "adatom's_Hirshfeld_moment_muB": 2.0, "cell's_moment_muB": 2.21, "change_in_the_work_function_eV": 0.0, "atoms_around_the_adatom_A": "Os 0.00 0.00 0.00; Ag 0.04 0.06 -2.71; Ag -1.26 -1.93 1.44; Ag 1.46 -2.03 -1.12; Ag -1.41 2.09 -1.12; Ag 1.44 2.10 -1.11; Ag -1.43 -2.01 -1.29; Ag 2.83 0.05 0.20; Ag -2.84 0.06 0.23; Ag -2.87 0.07 -2.64; Ag 2.90 0.04 -2.63; Ag 0.03 -4.08 0.22; Ag 0.02 4.15 0.19"}}, "clean_surface": {"work_function_eV": {"r²SCAN+rVV10": 4.19, "PBEsol": 4.29, "RPBE": 3.98}, "top_layer's_d_band_centre_from_the_Fermi_level_eV": {"r²SCAN+rVV10": {"Ag": -4.32}}}, "free_atom": {"moment_muB": {"r²SCAN+rVV10": 4.0, "PBEsol": 4.0, "RPBE": 4.0}}, "notes_on_the_results": {"doubts": ["The search met a structure in which the atom has gone beneath the surface, or displaced or reacted with its atoms, and which is 0.40 eV lower in r²SCAN+rVV10. So any barriers are those of a metastable adatom. In r²SCAN+rVV10 that structure is the exchange's end."]}, "run_times": ["r²SCAN+rVV10 relaxation of a bulk metal in the DFT code (1 atoms): 8 s on 8 vCPUs (AMD EPYC).", "r²SCAN+rVV10 relaxation of a clean slab (84 atoms): 518 s on 16 vCPUs (AMD EPYC).", "search for sites and paths on the learned potential PET-MAD-S v1.6.0 (85 atoms): 190 s on 8 vCPUs (Intel Xeon).", "r²SCAN+rVV10 single points that steer the search in the DFT code, 5 runs (85 atoms): 26 to 47 s each on one H100.", "search for sites and paths on the learned potential PET-OMat-S v1.0.0, corrected to the DFT points so far, 3 runs (85 atoms): 169 to 183 s each on 8 vCPUs (AMD EPYC, Intel Xeon).", "r²SCAN+rVV10 points that settle a minimum, and its search for lower states, in the DFT code, 2 runs (85 atoms): 56 to 59 s each on one H100.", "r²SCAN+rVV10 points that settle a saddle, and its search for lower states, in the DFT code, 2 runs (85 atoms): 75 to 118 s each on one H100.", "r²SCAN+rVV10 single point of a clean slab, with the search for lower states, in the DFT code (84 atoms): 41 s on one H100.", "r²SCAN+rVV10 states of a free atom in the DFT code (1 atoms): 363 s on 8 vCPUs (AMD EPYC).", "r²SCAN+rVV10 single points for the adatom's vibrations in the DFT code, 2 runs (85 atoms): 73 to 118 s each on one H100.", "PBEsol relaxation of a bulk metal in the DFT code (1 atoms): 8 s on 8 vCPUs (AMD EPYC).", "PBEsol relaxation of a clean slab, 2 runs (84 atoms): 24 to 316 s each on 16 vCPUs (AMD EPYC).", "PBEsol single point of a clean slab, with the search for lower states, in the DFT code (84 atoms): 492 s on 16 vCPUs (AMD EPYC).", "PBEsol states of a free atom in the DFT code (1 atoms): 23 s on 8 vCPUs (AMD EPYC).", "PBEsol points that settle a minimum, and its search for lower states, in the DFT code (85 atoms): 33 s on one H100.", "PBEsol points that settle a saddle, and its search for lower states, in the DFT code, 2 runs (85 atoms): 44 to 67 s each on one H100.", "RPBE relaxation of a bulk metal in the DFT code (1 atoms): 8 s on 8 vCPUs (AMD EPYC).", "RPBE relaxation of a clean slab, 2 runs (84 atoms): 24 to 328 s each on 16 vCPUs (AMD EPYC).", "RPBE single point of a clean slab, with the search for lower states, in the DFT code (84 atoms): 362 s on 16 vCPUs (AMD EPYC).", "RPBE states of a free atom in the DFT code (1 atoms): 55 s on 8 vCPUs (AMD EPYC).", "RPBE points that settle a minimum, and its search for lower states, in the DFT code (85 atoms): 31 s on one H100.", "RPBE points that settle a saddle, and its search for lower states, in the DFT code, 2 runs (85 atoms): 45 to 86 s each on one H100."]}